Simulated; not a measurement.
{"formula": "Ti3VIn2", "space_group": "Cmmm", "property": "relaxed structure and formation energy", "method": {"name": "r²SCAN", "program": "dft", "known_error": "On magnetic metals in our tests, it missed measured formation enthalpies by 0.08 eV per atom and volumes by 2% on average. Its competing phases and elements may have used any of our builds. Put on one zero, their energies agreed within 0.13 meV per atom in nine of ten, but about one magnetic run in fifty ended in another state."}, "notes": ["DFT took every step of the relaxation. No distortion of lower symmetry was looked for, except any that an order of spins or orbitals brings, so the crystal may be unstable against one.", "The hull is built from a list of measured and predicted phases of these elements, in the same method. Most of those were relaxed by a learned potential and then loosely by DFT, which in a few left the potential's cell as it was.", "In our tests the cohesive energies of 22 transition metals missed by 0.4 eV per atom on average, and a compound carries its elements' errors in proportion.", "The states at the Fermi level are averaged over about 0.1 eV.", "A label such as Ti1 counts that element's sites, in the structure's order.", "The formation energy is relative to ω-Ti (lower in r²SCAN than its usual form), bcc V and tetragonal In.", "Our list of phases has no other structure of this formula, so none was compared.", "r²SCAN can give a metal moments that are too large, or that the real one lacks, and can choose the wrong order."], "caution": "Some of these results are doubtful; see the notes after them.", "values": {"formation_energy_eV_per_atom": -0.166, "energy_above_hull_meV_per_atom": 50, "cohesive_energy_eV_per_atom": 4.09, "band_gap_eV": 0.0, "states_at_fermi_level_per_eV_per_atom": 0.49, "unenhanced_sommerfeld_coefficient_mJ_per_K2_per_mol_of_atoms": 1.16, "density_g_per_cm3": 6.46, "volume_Å3_per_atom": 18.16, "magnetic_order": "antiferromagnetic", "kind_of_order_is_decided_in_this_method": true, "net_moment_μB_per_formula_unit": 0.0, "dimensions_of_bonding": 3, "is_polar": false, "nearest_neighbours_Å": {"Ti–V": 2.8, "Ti–In": 2.87, "In–In": 2.92}, "neighbours": {"Ti1": "6 In (2 at 2.87, 2 at 2.97 and 2 at 3.05 Å), 2 V at 2.97 Å and 4 Ti at 2.97 Å [cuboctahedron]", "Ti2": "3 V (2 at 2.80 and 1 at 2.83 Å), 4 Ti (2 at 2.88 and 2 at 2.97 Å) and 5 In at 2.91 to 3.15 Å [cuboctahedron]", "V": "8 Ti (4 at 2.80, 2 at 2.83 and 2 at 2.97 Å), 2 V at 2.91 Å and 2 In at 2.96 Å [cuboctahedron]", "In1": "8 Ti (4 at 2.87 and 4 at 2.91 Å) and 4 V at 2.96 Å [cuboctahedron]", "In2": "4 In at 2.95 Å and 8 Ti (4 at 2.97 and 4 at 3.15 Å) [cuboctahedron]", "In3": "4 In (2 at 2.92 and 2 at 2.95 Å) and 8 Ti (6 at 3.05 and 2 at 3.08 Å) [cuboctahedron]"}, "lowest_mixture_of_other_formulas": [{"formula": "Ti2VIn", "space_group": "P4/mmm", "share_of_atoms": 0.667, "formation_energy_eV_per_atom": -0.191, "structure_is_from": "OQMD"}, {"formula": "TiIn", "space_group": "P4/mmm", "share_of_atoms": 0.333, "formation_energy_eV_per_atom": -0.263, "structure_is_from": "the Materials Project"}], "energy_above_that_mixture_meV_per_atom": 50, "lower_form_from_a_second_start": {"space_group": "Cmmm", "cell": {"a": 4.718, "b": 14.098, "c": 6.416}, "sites": [["Ti", "4k", 0, 0, 0.233], ["Ti", "8n", 0, 0.3252, 0.2231], ["V", "4i", 0, 0.1625, 0], ["In", "2b", 0.5, 0, 0], ["In", "2c", 0.5, 0, 0.5], ["In", "4j", 0, 0.1636, 0.5]]}}, "structure": {"cell": {"a": 4.045, "b": 12.804, "c": 8.416}, "sites": [["Ti", "4k", 0, 0, 0.2421], ["Ti", "8n", 0, 0.3298, 0.2293], ["V", "4i", 0, 0.1683, 0], ["In", "2b", 0.5, 0, 0], ["In", "2c", 0.5, 0, 0.5], ["In", "4j", 0, 0.1679, 0.5]], "relaxed_in": "r²SCAN", "before_relaxation": {"source": "a calculated one from the Alexandria database", "space_group": "Cmmm", "cell": {"a": 4.053, "b": 12.716, "c": 8.375}, "sites": [["Ti", "4k", 0, 0, 0.2367], ["Ti", "8n", 0, 0.3297, 0.2259], ["V", "4i", 0, 0.1716, 0], ["In", "2b", 0.5, 0, 0], ["In", "2c", 0.5, 0, 0.5], ["In", "4j", 0, 0.1676, 0.5]]}}, "notes_on_the_results": {"notes": ["Started from a learned potential's guess instead, DFT relaxes the crystal into another form, with space group Cmmm and 17.78 Å³ per atom, which is 17 meV per atom lower, and which the energy above the hull doesn't count. That form is antiferromagnetic, with moments of up to 1.13 μB within atomic spheres.", "Neighbours in that form: Ti1 has 2 V at 2.74 Å, 6 In (2 at 2.79, 2 at 2.87 and 2 at 2.92 Å) and 6 Ti (1 at 2.99, 4 at 3.41 and 1 at 3.43 Å). Ti2 has 3 V (1 at 2.70 and 2 at 2.76 Å), 5 In at 2.85 to 3.04 Å and 5 Ti (1 at 2.86, 2 at 3.17 and 2 at 3.41 Å). V has 8 Ti (2 at 2.70, 2 at 2.74 and 4 at 2.76 Å) and 4 In (2 at 3.21 and 2 at 3.29 Å). In1 has 8 Ti (4 at 2.79 and 4 at 2.85 Å) and 2 In at 3.21 Å. In2 has 8 Ti (4 at 2.92 and 4 at 3.04 Å) and 6 In (2 at 3.21 and 4 at 3.30 Å). In3 has 8 Ti (2 at 2.87, 2 at 2.89 and 4 at 2.96 Å), 2 V at 3.21 Å and 4 In (2 at 3.30 and 2 at 3.39 Å). The shortest V–V distance is 3.41 Å.", "The other values and the later notes are of the crystal, and not of that form.", "In its magnetic order, a distortion strains the crystal by up to 0.9% and shifts atoms by up to 0.09 Å, which is averaged out in the structure that is given."]}, "run_times": {"relaxation_and_ground_state": ["The learned potential PET-OMat, first guess at the structure, which DFT may not use (12 atoms): 16 s on 4 vCPUs (Intel Xeon).", "r²SCAN single point, 5 runs (12 atoms): from 13 s (240 k-points, light settings) to 85 s (192 k-points, spin-polarised, light settings) on 4 vCPUs (Intel Xeon), summing to 2.9 min.", "r²SCAN single point, 30 runs (spin-polarised): from 8 s (12 atoms, 240 k-points, light settings) to 1.7 min (24 atoms, 96 k-points, light settings) on 16 vCPUs, summing to 16 min.", "r²SCAN relaxation, 7 runs (spin-polarised): from 19 s (12 atoms, 80 k-points, 6 steps) to 2.3 min (24 atoms, 120 k-points, 7 steps) on 16 vCPUs (Intel Xeon), summing to 8.0 min.", "r²SCAN single point, 2 runs (12 atoms, spin-polarised): 4.0 min (192 k-points, light settings) and 5.5 min (48 k-points) on 4 vCPUs (Intel Xeon).", "r²SCAN single point (12 atoms, 240 k-points, spin-polarised, light settings): 71 s on 16 vCPUs (AMD EPYC).", "r²SCAN single point with band energies (24 atoms, 192 k-points, bands at 171 k-points, spin-polarised): 1.9 min on 16 vCPUs (Intel Xeon).", "Together these used 8.0 vCPU-hours."]}}